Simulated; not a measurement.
{"formula": "Pd3Au4Zn2", "space_group": "C2/m", "property": "Mössbauer parameters", "of": {"nucleus": "197Au"}, "method": {"name": "r²SCAN", "program": "dft", "known_error": "Those of linear gold(I) were 11 to 38% too small, and those of square-planar gold(III) up to 1.9 mm/s off, most of all where the measured one is near zero."}, "notes": ["Spin–orbit coupling is left out, which can move the gradients at and beside Au. In our tests it moved some heavy elements' by next to nothing, and Bi's in Bi₂Se₃ by over half.", "Where the asymmetry is near 1, the signs and Vzz's axis say little."], "structure": {"cell": {"a": 15.963, "b": 2.85, "c": 6.613, "beta": 101.86}, "sites": [["Pd", "2a", 0, 0, 0], ["Pd", "4i", 0.1143, 0, 0.384], ["Au", "4i", 0.2737, 0, 0.2822], ["Au", "4i", 0.4479, 0, 0.3069], ["Zn", "4i", 0.3556, 0, 0.9276]], "relaxed_in": "r²SCAN", "starting_structure": "a calculated one from the Alexandria database"}, "values": {"sites": {"Au1": {"isomer_shift_mm_per_s": null, "quadrupole_splitting_mm_per_s": 1.85, "Vzz_1e21_V_per_m2": 16.3, "asymmetry": 0.68, "Vzz_axis": "along c"}, "Au2": {"isomer_shift_mm_per_s": null, "quadrupole_splitting_mm_per_s": -0.8, "Vzz_1e21_V_per_m2": -6.84, "asymmetry": 0.82, "Vzz_axis": "at 66° to its shortest bond (to Zn)"}}}, "ground_state": {"method": "r²SCAN", "program": "dft", "energy_above_hull_meV_per_atom": 97, "magnetic_order": "none"}, "notes_on_the_results": {"notes": ["The parameters are for atoms at rest. Velocities are for the γ ray of 77.3 keV. The splitting has the sign of eQVzz, for the ground level's tabulated quadrupole moment Q of +547 mb (Stone, IAEA, INDC(NDS)-0833, 2021). A site's number counts its element's sites in the structure's order.", "At Au1 the isomer shift comes out as +1.37 mm/s.", "At Au2 the isomer shift comes out as +1.14 mm/s.", "By Löwdin's projections in the DFT code, Au1's d orbitals hold 9.78 electrons, and dxy + dx²−y² − (dxz + dyz)/2 − dz² is −0.04, with z along the axis of Vzz; Au2's d orbitals hold 9.75 electrons, and dxy + dx²−y² − (dxz + dyz)/2 − dz² is +0.01, with z along the axis of Vzz. These counts move charge from anions to cations, so they compare only between sites with like neighbours, and to about 0.03 electron. A positive imbalance makes Vzz more positive, but uneven p orbitals, which aren't counted, often outweigh it.", "The isomer shift is against a source in Pt, from the density at the nucleus by a straight line that is fitted to the measured shifts of 12 sites. It misses those by nearly a fifth of their range, so the shift isn't given as a value."]}, "run_times": {"this_property": ["r²SCAN single point with electric field gradients (9 atoms, 3,200 k-points): 70 s on 16 vCPUs (Intel Xeon).", "r²SCAN single point with electric field gradients on a coarser k-mesh as a check (9 atoms, 1,440 k-points): 3.4 min on 4 vCPUs (Intel Xeon).", "r²SCAN single point (9 atoms, 756 k-points): 39 s on 16 vCPUs (Intel Xeon).", "Together these used 43 vCPU-minutes."]}}